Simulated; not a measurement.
{"step": "MoO2Cl2* + BH2* → MoO2Cl* + BH2Cl*", "face": "Mo(111)", "about": "Part of a network of reactions for the thermal atomic layer deposition of Mo on itself. The slab was cut from the crystal at rev-vdW-DF2's lattice (a = 3.149 Å), and is 9.7 Å thick, with its lowest 50% of atoms held. In rev-vdW-DF2 its surface energy is 8% above that of the lowest face that was tried, (110). In rev-vdW-DF2's tests of this slab with Cl, CO and an adatom, a finer k-mesh than the energies' moved an energy of adsorption by up to 0.03 eV (1.5%), a wider cell (where the site was the same) by 0.010 eV (0.6%), and more held layers by 0.06 eV (3.7%), where the percentages are of those energies' mean size.", "method": "Plane-wave PAW DFT in our DFT code. rev-vdW-DF2 made the structures and vibrations, from starts that learned potentials proposed, and r²SCAN+rVV10, optB88-vdW and RPBE are single points on those structures. optB88-vdW is close kin to rev-vdW-DF2, so their agreement shows little, and RPBE has no dispersion, so it binds large fragments too weakly. A star marks what is adsorbed. Each fragment is alone in its cell on a clean face, where a film that grows is crowded and rough. Energies are electronic, with no zero-point energy unless they say so. The slab is Mo84, with its lowest 42 atoms held, in a cell of 1.20 nm² by 25 Å, with a dipole correction. Its k-mesh is 2×2 shifted for structures and 3×3 shifted for energies, which are extrapolated from a Gaussian smearing of 0.2 eV. Each energy had a search for lower electronic states. rev-vdW-DF2's also tested for a magnet, and the other methods have spin only where it found one. Wavenumbers are with the slab held still, so by the reduced mass the stretch of a bond to one of its atoms is too low, by up to about half where that atom is much the lighter. Reactants and products are each at their lowest found, and apart, from runs that aren't among those timed here. For a metal complex that any cycle doses, a whole silane, H2, O2, O3 and N2O, that is only among the forms in which it lands from the gas. Atoms count as bonded within 1.22 times the sum of their covalent radii plus 0.1 Å, and hollows of different stacking aren't told apart.", "search": "The learned potential PET-MAD began 36 scans and 80 guesses with the bonds half made, and refined the lowest, which it also tried at 24 other places. Another learned potential climbed from 32 copies of the lowest tops. DFT tried 1 of the lowest paths, and a lower one may exist. Moves between sites and conformers are taken to be faster than the step. One calculator jumped between all these structures, which is the likely cause of any warning on its trajectory's energy.", "known_errors": ["Against 15 barriers of small molecules on Ru, Rh, Ir and NiAl, derived from measurements (three are those of functionals that match molecular beams, one of them RPBE), the mean absolute error was 0.41 eV (46% of the mean size) in rev-vdW-DF2, 0.50 (55%) in r²SCAN+rVV10, 0.35 (39%) in optB88-vdW and 0.16 (18%) in RPBE. On average rev-vdW-DF2 put the 7 from the gas 0.56 eV (77%) too low, the 5 splittings on the surface 0.29 eV (31%) too low and the 3 recombinations 0.28 eV (22%) too high. In rev-vdW-DF2, 29 differences between them of over 0.2 eV (0.87 on average) were 58% off, and 86% had the right sign. So rev-vdW-DF2 missed our pass mark (0.2 eV and 25%, with differences under 50% off and 85% right in sign). RPBE met it. Trends between faces are barely tested. No measured case had a halogen, a precursor or a large ligand, or was on Mo or a silicide.", "In all 26 whole reactions that were checked against tabulated enthalpies (of metal halides, carbonyls and RuO₄), all four methods put the way from the gaseous precursor to the film too far uphill, by a mean 1.6 to 1.9 eV a molecule (47% to 57% of the mean size). Their spread doesn't show this error, and how it's shared among the steps is unknown.", "A random 162 steps were searched again on PET-MAD alone, about three times as hard and from another seed. In rev-vdW-DF2 its top was over 0.1 eV lower (about 14% of a typical barrier) in 24, and that much higher in 11. Only 10 of the lower ones were converged saddles that lead to the products, and those were at most 0.5 eV lower.", "As a test of the program alone, VASP made r²SCAN+rVV10 single points on the same structures for 1099 steps of smaller fragments without spin. Its barriers differed from our DFT code's by a mean 0.004 eV (0.6% of their mean size), and by at most 0.03."], "outcome": "The top is a saddle that was converged on DFT's forces, with a negative curvature along its mode. DFT relaxations from its two sides gave the structures before and after it. Those could stop at 0.05 eV/Å, so either may be a shelf and no true minimum. The saddle's mode hardly changes the reacting Mo–Cl or Cl–B distance, so it's mainly another motion, such as a turn, a slide or an approach to the slab.", "top_above_the_reactants_eV": {"rev-vdW-DF2": 1.61, "r²SCAN+rVV10": 1.76, "optB88-vdW": 1.61, "RPBE": 1.51, "range": "0.25 eV, 15% of their mean size (0.15 eV without RPBE)"}, "reaction_energy_eV": {"rev-vdW-DF2": 0.5, "r²SCAN+rVV10": 0.59, "optB88-vdW": 0.37, "RPBE": 0.31, "range": "0.28 eV, 63% of their mean size (0.22 eV without RPBE)", "signs": "agree"}, "rates": {"about": "By transition-state theory, at kT/h over the highest in free energy of the top and the two sides, with no tunnelling, diffusion or count of equivalent paths. Where two fragments meet, a constant is per site, and is to be multiplied by both coverages. The adsorbate's atoms vibrate harmonically on a rigid slab, with imaginary modes and those under 50 cm⁻¹ raised to that, which understates the entropy of what is loosely bound.", "°C": [200, 300, 400], "forward": {"rev-vdW-DF2_zero_point_change_to_the_top_eV": -0.03, "rev-vdW-DF2_prefactor_over_the_top_at_300_°C_per_s": "1.7e+13", "log10_rate_constant_per_s": {"rev-vdW-DF2": [-3.6, -0.6, 1.5], "r²SCAN+rVV10": [-5.2, -2.0, 0.3], "optB88-vdW": [-3.6, -0.6, 1.5], "RPBE": [-2.6, 0.2, 2.2], "range": [2.6, 2.2, 1.9], "range_without_RPBE": [1.6, 1.4, 1.2]}}, "backward": {"rev-vdW-DF2_zero_point_change_to_the_top_eV": -0.06, "rev-vdW-DF2_prefactor_over_the_top_at_300_°C_per_s": "1.1e+13", "log10_rate_constant_per_s": {"rev-vdW-DF2": [1.7, 3.7, 5.2], "r²SCAN+rVV10": [1.1, 3.2, 4.7], "optB88-vdW": [0.3, 2.6, 4.2], "RPBE": [0.8, 3.0, 4.5], "range": [1.4, 1.1, 1.0], "range_without_RPBE": [1.4, 1.1, 1.0]}}}, "in_rev-vdW-DF2": {"apart": {"MoO2Cl2*": "Mo to 7 Mo; Cl to 2 Mo (×2); O to 2 Mo; O to 1 Mo", "BH2*": "B to 4 Mo; H to 1 Mo (×2)", "MoO2Cl*": "Mo to 7 Mo; Cl to 1 Mo; O to 2 Mo (×2)", "BH2Cl*": "B to 3 Mo; H to 1 Mo (×2); Cl to 1 Mo"}, "along_the_path": {"before": {"eV_against_the_top_on_the_structures_mesh": -1.17, "parting_Mo1–Cl2_Å": 2.52, "forming_Cl2–B6_Å": 3.08, "bonded": "Mo to 7 Mo; Cl to 2 Mo (×2); O to 2 Mo; O to 1 Mo; B to 4 Mo; H to 1 Mo (×2)"}, "top": {"eV_against_the_top_on_the_structures_mesh": 0.0, "parting_Mo1–Cl2_Å": 3.68, "forming_Cl2–B6_Å": 1.93, "bonded": "Mo to 7 Mo; Cl to 1 Mo; Cl to 2 Mo; O to 2 Mo; O to 1 Mo; B to 4 Mo; H to 1 Mo (×2)"}, "after": {"eV_against_the_top_on_the_structures_mesh": 0.0, "parting_Mo1–Cl2_Å": 3.72, "forming_Cl2–B6_Å": 1.92, "bonded": "Mo to 7 Mo; Cl to 1 Mo; Cl to 2 Mo; O to 2 Mo; O to 1 Mo; B to 4 Mo; H to 1 Mo; H to 2 Mo"}}, "at_the_top": {"bonds_to_the_slab_Å": {"Mo1–Mo(s)": [2.65, 2.68, 2.75, 2.93, 3.01, 3.05, 3.33], "Cl2–Mo(s)": [2.56], "Cl3–Mo(s)": [2.56, 2.61], "O4–Mo(s)": [2.0, 2.14], "O5–Mo(s)": [1.95], "B6–Mo(s)": [2.31, 2.33, 2.5, 2.5], "H7–Mo(s)": [1.88], "H8–Mo(s)": [1.92]}, "own_bonds_Å": {"Mo1–Cl3": 2.56, "Mo1–O4": 2.01, "Mo1–O5": 1.89, "Cl2–B6": 1.93, "B6–H7": 1.3, "B6–H8": 1.33}, "bader_charge_e": -2.5, "bader_charges_e": {"Mo1": 1.05, "Cl2": -0.61, "Cl3": -0.61, "O4": -1.06, "O5": -0.97, "B6": 0.68, "H7": -0.51, "H8": -0.47}, "work_function_eV": {"clean": 4.27, "with_it": 4.54}, "d_band_centre_of_the_bonded_atoms_when_clean_eV": -0.18, "largest_move_of_a_slab_atom_Å": 0.28, "wavenumbers_cm-1": "28 92 99 106 117 144 164 168 174 219 227 271 314 384 390 437 496 544 637 703 1296 1465 1582 1749", "structure_Å": "Mo1 0.00 0.00 1.10; Cl2 3.44 0.43 2.33; Cl3 1.15 -2.16 1.84; O4 -1.88 -0.69 1.26; O5 -0.32 1.66 1.93; B6 4.71 0.37 0.88; H7 5.49 1.30 1.32; H8 5.41 -0.74 1.15; Mo(s) 0.07 -0.22 -1.54; Mo(s) 1.73 1.73 -0.72; Mo(s) -2.38 0.28 -0.58; Mo(s) 0.88 -2.70 -0.65; Mo(s) -0.76 2.40 0.17; Mo(s) 2.52 -0.65 0.20; Mo(s) -1.68 -2.27 0.05; Mo(s) 4.28 1.17 -1.45; Mo(s) 5.17 -1.33 -0.66; Mo(s) 6.82 0.85 0.07"}}, "doubts": ["Some of these results are doubtful; see the notes after them."], "notes_on_the_results": {"doubts": ["On a rigid slab the saddle has no imaginary mode, so its lowest one is left out of the rates."]}, "run_times": ["a search for a fragment's poses with the learned potential PET-MAD (89 atoms): 990 s on 16 vCPUs (AMD EPYC).", "a search for a step's saddles with the learned potential PET-MAD (92 atoms): 3,538 s on 16 vCPUs (AMD EPYC).", "rev-vdW-DF2 search for a saddle and its ends in our DFT code, with the learned potential PET-MAD choosing the steps (92 atoms): 805 s on 16 vCPUs (AMD EPYC).", "rev-vdW-DF2 relaxation of a slab in our DFT code (84 atoms): 71 s on 16 vCPUs (Intel Xeon).", "rev-vdW-DF2 single point on a slab in our DFT code, with a search for lower electronic states, 3 runs (84 to 92 atoms): 55 to 929 s each on 16 vCPUs (AMD EPYC, Intel Xeon).", "r²SCAN+rVV10 single point on a slab in our DFT code, with a search for lower electronic states, 2 runs (84 to 92 atoms): 183 to 334 s each on 16 vCPUs (AMD EPYC).", "optB88-vdW single point on a slab in our DFT code, with a search for lower electronic states, 2 runs (84 to 92 atoms): 81 to 122 s each on 16 vCPUs (Intel Xeon).", "RPBE single point on a slab in our DFT code, with a search for lower electronic states, 2 runs (84 to 92 atoms): 168 to 239 s each on 16 vCPUs (Intel Xeon).", "searches for saddles and their ends with a learned potential, and not DFT (92 atoms): 41 s on one shared H100.", "rev-vdW-DF2 force constants of an adsorbate by finite differences in our DFT code, 2 runs (92 atoms): 1,479 to 1,898 s each on 16 vCPUs (Intel Xeon)."]}